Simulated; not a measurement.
{"formula": "CsRb3In2Br6", "space_group": "C2/m", "property": "Bader charges", "method": {"name": "r²SCAN+rVV10, with Bader's analysis of the density", "program": "our DFT code", "known_error": "In our tests on over 100 crystals, our DFT code's and VASP's mean charges of an element differed by 0.01 e in the median, and by about 0.3 e at most, in perchlorates, where our DFT code's match a calculation with all the electrons."}, "notes": ["A Bader charge is not an oxidation state: in a salt it's usually smaller, and in an alloy it also counts how the atoms share the space.", "Our own script averages the atoms' charges, and gives any maximum of the density on a bond between two like atoms of a non-metal or metalloid to those atoms.", "The remaining notes are on the crystal's structure and ground state.", "The gap of a halide in r²SCAN+rVV10 is typically 25 to 35% too narrow, by our tests."], "values": {"mean_charges_e": {"Cs": 0.82, "Rb": 0.84, "In": 0.72, "Br": -0.8}, "mean_basin_volumes_Å3": {"Cs": 38.9, "Rb": 29.6, "In": 34.1, "Br": 45.8}}, "structure": {"cell": {"a": 21.069, "b": 4.822, "c": 9.67, "beta": 103.91}, "sites": [["Cs", "2a", 0, 0, 0], ["Rb", "2c", 0, 0, 0.5], ["Rb", "4i", 0.3347, 0, 0.1702], ["In", "4i", 0.3302, 0, 0.6647], ["Br", "4i", 0.1719, 0, 0.091], ["Br", "4i", 0.1705, 0, 0.577], ["Br", "4i", 0.4977, 0, 0.7358]], "relaxed_in": "r²SCAN+rVV10", "starting_structure": "a calculated one from the Alexandria database"}, "ground_state": {"method": "r²SCAN+rVV10", "program": "our DFT code", "energy_above_hull_meV_per_atom": 56, "magnetic_order": "none"}, "run_times": {"this_property": ["Our DFT code, r²SCAN+rVV10 single point with Bader charges (12 atoms, 96 k-points): 16 s on 16 vCPUs (Intel Xeon)."]}}